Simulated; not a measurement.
{"film": "amorphous In–Ga oxide (In:Ga = 1:1)", "defect": "an added H₂ molecule", "series": "H₂ molecules in amorphous In–Ga oxide (In:Ga = 1:1), from site to site", "method": "Plane-wave PAW DFT in our DFT code, at the one k-point (¼, ¼, ¼) and at the film's own fixed lattice. r²SCAN found the structures, with the middle of a smooth cutoff at 330 eV in the searches and then at 540 eV. HSE06, DD-PBE0 and HISS are single points at those structures, at 510 eV. DD-PBE0 has 1/ε∞ = 0.275 of exact exchange, by the film's calculated ε∞, and HISS is a double range-separated hybrid. An even number of electrons was relaxed without spin, and then tested for a lower magnetic state in r²SCAN, but in the hybrids only at saddles with a narrow gap. \"HSE06, relaxed\" is no single point, but has each structure converged again in HSE06. At each charge DFT relaxed starting structures about the site, and for a full shell that stayed there a learned potential proposed more. The lowest form at the site was taken, which needn't be the lowest in the cell. Where hops were searched, it then settled, step by step, into any lower minimum that it reaches with its electrons kept, either over less than 0.2 eV or, if that minimum is no hop away, by a way no higher than its lowest hop. Values are for the settled form unless they say otherwise. Only intact H₂ was searched, and a split pair may lie lower. Its turning is treated as a harmonic vibration, which is crude in a wide void. A formation energy has the Fermi level at the conduction edge, counts O from ½O₂ and H from ½H₂ at rest, and has Kumagai and Oba's correction for a charge's images. A level (q/q′) is the Fermi level at which those charges tie. Levels are counted from the same method's conduction edge in the perfect cell, with its atoms at rest, so a negative one is in the gap and a positive one in the band. That edge is at Γ, from a 2×2×2 mesh. Electrons that spread over more than a quarter of the atoms are the band's, and give no value. Atoms' shares and charges, lengths and harmonic wavenumbers are r²SCAN's. A free energy adds the ideal gas and three modes for each atom that comes or goes, and no other change in the film's vibrations or edges. To see whether the glass itself had relaxed, each full shell's form was undone, with any missing O put back in the best of up to 25 holes. A form one hop away wasn't, and may include such a gain. It's the end of one of the lowest few hops, and others may end lower. In, Ga and Zn count as bonded to O within 2.65, 2.35 and 2.5 Å, and to H within 2.45, 2.2 and 2.25. A bond to O is broken or made if it passes that by 0.15 Å on both sides. Coordinates are in Å from the O, the vacant site, the H or the middle of two H.", "film's_making": "The film is modelled by 8 cubic, periodic and stoichiometric cells of 180 atoms, with no surface and no hydrogen of their own. A learned potential cooled each from a melt, at 10 K/ps from 1,900 to 700 K, at no pressure. r²SCAN relaxed the cells to zero pressure, though a cube keeps a shear stress of about 1 GPa, and aged them: it put a vacancy (neutral, and +2) or a proton at each O, or a hydride beside each metal atom, relaxed, undid that and relaxed again, and kept any form that was over 0.04 eV lower with no O–O or metal–metal bond. A wider search can still find lower ones. A sputtered or ALD film isn't made so, and its structure may differ.", "known_errors": "At 34 sites r²SCAN's search was repeated with twice the effort and another seed. Of their 60 forms, 49 kept their energy within 0.05 eV. Seven came out lower, by up to 0.4 eV (about 30% of r²SCAN's gap), and four higher, by up to 0.75. Forms in five compositions were relaxed again in cells eight times as large, in r²SCAN at the lower cutoff and with no new search. Some bare vacancies then gave their electrons to the band, and fell by 0.4 to 1.5 eV (30% of r²SCAN's gap or more), so the small cell can hold forms that a film wouldn't. They were all three neutral ones whose filled level lay within 0.3 eV of the conduction edge, three of 13 from there to 0.7, and seven of nine at +1 within 0.6, but none of 13 deeper forms. With electrons kept at the defect, 39 levels moved by 0.05 eV (root mean square; 4% of that gap), and 81 formation energies by 0.06, but 20 others, in which more than five atoms move over 0.5 Å, by 0.18 (15%). At the same structures, 16 r²SCAN levels differed in VASP by 0.04 eV, and 40 formation energies by 0.07 (root mean squares; 3 and 5% of the gap). From each method's conduction edge, 29 levels lay on average 0.57 eV higher in r²SCAN than in the RPA with G₀W₀'s edge, and 0.40 higher in HSE06 (19 and 14% of G₀W₀'s gap). DD-PBE0's and HISS's differed from the RPA's by 2 and 5% of it (root mean squares), though their gaps are 17% wider.", "lab_check": "We found no measured energy of H₂ in such a film, so that is unchecked. In crystalline ZnO, r²SCAN's harmonic H–H stretch was 1.4% under the one that measured lines imply.", "cell": {"atoms": "In36 Ga36 O108", "side_Å": 13.21, "film's_density_g/cm³": 6.02}, "site": "cell 2, site 78, an O that was chosen beside its cell's widest void", "cell's_gap_eV": {"r²SCAN": 1.57, "HSE06": 2.59, "DD-PBE0": 3.52, "HISS": 3.54, "HSE06, relaxed": 2.65}, "charges": [{"charge": "0", "starting_structures": "33, of which 6 went to another place or bonding", "hydrogen_is": "H₂", "hydrogen": [{"nearest_O_Å": 2.358, "other_H_Å": 0.747, "Bader_charge_e": -0.03}, {"nearest_O_Å": 2.241, "other_H_Å": 0.747, "Bader_charge_e": 0.01}], "from_the_chosen_site_Å": 2.6, "film's_change": {"furthest_move": "O by 0.19 Å"}, "atoms_within_3.5_Å_xyz": "H 0.24 -0.04 0.28; H -0.24 0.04 -0.28; O -1.61 0.04 -2.06; O 2.50 -0.69 0.45; O 1.27 1.90 1.46; O -1.98 -1.56 1.29; O -2.53 1.09 0.71; In -1.63 0.23 2.34; In 1.81 -1.92 -1.25; O 0.93 -0.76 -2.66; O 0.19 -0.53 2.96; Ga 2.77 1.11 0.52; O 0.35 -3.04 -0.25; Ga 0.50 3.09 0.30; Ga -0.95 1.76 -2.50; Ga -0.79 -2.91 1.20; In -3.19 -0.78 -0.20; O -0.50 3.02 -1.23; O 2.62 1.76 -1.17", "H's_wavenumbers_cm⁻¹": [4305, 556, 525, 487, 364, 319], "formation_energy_eV": {"r²SCAN": 0.11, "HSE06": 0.24, "DD-PBE0": 0.23, "HISS": 0.2, "HSE06, relaxed": 0.25}, "to_add_for_a_free_energy_eV": {"for its H, against 0.05 bar of H₂": {"100 °C": 0.61, "250 °C": 0.82, "400 °C": 1.03}}}], "note_on_the_runs": "A run of rough relaxations has up to four, with the time of all and the steps of the longest.", "run_times": ["rough r²SCAN relaxations of a search, in our DFT code, 11 runs (180 to 182 atoms): 43 to 755 s each on 8 vCPUs (AMD EPYC).", "relaxations with a learned potential, and not DFT (182 atoms): 9 s on one shared H100.", "r²SCAN relaxation and single point, in our DFT code, 2 runs (180 to 182 atoms): 189 to 298 s each on 8 vCPUs (AMD EPYC).", "single points in HSE06, DD-PBE0, HISS, with the search for lower states, in our DFT code, 2 runs (180 to 182 atoms): 38 to 56 s each on one H200.", "HSE06 relaxation and single point, in our DFT code, 2 runs (180 to 182 atoms): 21 to 22 s each on one H200.", "r²SCAN force constants by finite differences, in our DFT code (182 atoms): 399 s on 8 vCPUs (AMD EPYC).", "the molecule H₂ in each method, in our DFT code (2 atoms): 149 s on 8 vCPUs (AMD EPYC).", "single points in r²SCAN, HSE06, DD-PBE0, HISS, with the search for lower states, in our DFT code (180 atoms): 158 s on one H200.", "single points in HSE06, with the search for lower states, in our DFT code (180 atoms): 37 s on one H200."]}